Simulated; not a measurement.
{"formula": "Tl3RuBr7", "space_group": "P1", "property": "Mössbauer parameters", "of": {"nucleus": "99Ru"}, "method": {"name": "r²SCAN+rVV10", "program": "dft", "known_error": "In our tests its isomer shifts missed 11 measured ones by 0.06 mm/s on average, of a range of 1.9."}, "notes": ["The parameters are for atoms at rest. Velocities are for the γ ray of 89.4 keV. The coupling is eQVzz, for the excited level's tabulated quadrupole moment Q of +231 mb (Stone, IAEA, INDC(NDS)-0833, 2021).", "The hyperfine field rests on the calculated magnetic order, leaves out its orbital and dipolar parts, which can be as large, and isn't given as a value. In our tests on two oxides, with parallel spins, it was 0.9 and 2.9 times the measured one.", "The isomer shift is against Ru metal, from the density at the nucleus by a straight line that is fitted to the measured shifts of 11 sites. Four of those are complex ions, which we calculated in salts of our own choice. We haven't compared this nucleus's calculated couplings with measured ones.", "Spin–orbit coupling is left out, which can move the gradients at and beside Tl. In our tests it moved some heavy elements' by next to nothing, and Bi's in Bi₂Se₃ by over half.", "The gradients are those of the magnetic state, whose order, uneven filling of the orbitals or slight distortion can give a site a gradient or an asymmetry that the structure's symmetry forbids.", "The gradient at Ru depends on how its open d shell is filled, which spin–orbit coupling, left out here, can change. In our tests on four salts of Fe with nearly degenerate d orbitals, the splittings were mostly 1.6 to 3 times too large.", "The remaining notes are on the crystal's structure and ground state.", "Without a U, the gap in r²SCAN+rVV10 of a compound with moments on an open d shell can be several times too narrow.", "The magnetic orders were compared without spin–orbit coupling, which is strong on Ru, and can change which is lowest.", "r²SCAN+rVV10 can choose the wrong magnetic order, or give one to a crystal that really has none."], "caution": "The crystal's structure or ground state is in some doubt; see the notes after the results.", "values": {"sites": {"Ru": {"isomer_shift_mm_per_s": -0.49, "quadrupole_coupling_mm_per_s": 1.01, "Vzz_1e21_V_per_m2": 13.1, "asymmetry": 0.08, "Vzz_axis": "at 15° to its shortest bond (to Br)", "contact_hyperfine_field_T": null}}}, "structure": {"cell": {"a": 6.113, "b": 7.085, "c": 8.24, "alpha": 78.08, "beta": 72.61, "gamma": 78.26}, "sites": [["Tl", "1a", 0, 0, 0], ["Tl", "1a", 0.0681, 0.8644, 0.552], ["Tl", "1a", 0.5278, 0.4087, 0.7702], ["Ru", "1a", 0.0347, 0.437, 0.2748], ["Br", "1a", 0.1002, 0.3541, 0.573], ["Br", "1a", 0.3228, 0.1478, 0.181], ["Br", "1a", 0.3391, 0.6377, 0.1753], ["Br", "1a", 0.5446, 0.9459, 0.7792], ["Br", "1a", 0.73, 0.2355, 0.3722], ["Br", "1a", 0.7447, 0.7257, 0.3707], ["Br", "1a", 0.9662, 0.5172, 0.9783]], "relaxed_in": "r²SCAN+rVV10", "starting_structure": "a calculated one from the Alexandria database"}, "ground_state": {"method": "r²SCAN+rVV10", "program": "dft", "energy_above_hull_meV_per_atom": 48, "magnetic_order": "antiferromagnetic"}, "notes_on_the_results": {"notes": ["At Ru the calculation gives a contact hyperfine field of size 28.6 T.", "By Löwdin's projections, Ru's d orbitals hold 6.76 electrons, and dxy + dx²−y² − (dxz + dyz)/2 − dz² is +0.53, with z along the axis of Vzz. These counts move charge from anions to cations, so they compare only between sites with like neighbours, and to about 0.03 electron. A positive imbalance makes Vzz more positive, but uneven p orbitals, which aren't counted, often outweigh it.", "The remaining notes are on the crystal's structure and ground state.", "The crystal's relaxation began in space group Cm with 11 atoms in the primitive cell, and didn't keep that symmetry."]}, "run_times": {"this_property": ["r²SCAN+rVV10 single point with electric field gradients (22 atoms, 144 k-points, spin-polarised): 9.9 min on 16 vCPUs (Intel Xeon).", "r²SCAN+rVV10 single point (22 atoms, 144 k-points, spin-polarised): 11 min on 16 vCPUs (Intel Xeon).", "Together these used 5.7 vCPU-hours."]}}